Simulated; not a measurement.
{"series": "A free film of antipolar orthorhombic (Pbca) Hf0.5Zr0.5O2 with (010) faces, 6 layers of cations thick, bare", "what_changes": "the strain", "about": "These values are gathered from the members' own records, and the series may have further members that aren't given here. A pair of members is compared in the methods that have both. The methods disagree on it if two put it in opposite orders, each by more than any stated margin, and it's otherwise too close to tell if one is within that margin. Signs are counted likewise. A percentage is null where the mean size is within the margin. Agreement between methods doesn't show that they're right.", "quantities": [{"quantity": "the mean surface energy of its two faces, in J/m²", "methods_and_checks": ["Single points, in VASP unless another code is named, on r²SCAN+rVV10 structures that the learned potential PET-MAD searched, at 0 K with static nuclei. One-shot HSE06 is HSE06's energy and levels on r²SCAN+rVV10's orbitals, without self-consistency. r²SCAN+rVV10's bare surface energies, as means over Wulff shapes, against 17 measured on oxides, nearly all by calorimetry on powders: 28% off on average (our mark is 25%), and 7 are too large in size; the changes between them are 79% off (mark 50%), and 37 of 49 go the right way. This missed our marks. The measurements disagree too: monoclinic ZrO2 has 3.45 J/m² by its heat of solution (Radha et al., 2009), and 1.93 by that of adsorbing water (Drazin and Castro, 2015). r²SCAN+rVV10's shifts of the outer atoms, against 18 from diffraction on TiO2, Al2O3, MgO and ZnO: 64% off on average (our mark is 40%), and 12 are too large in size; 16 of 18 have the right sign. This missed our marks. A search with twice the effort, from another seed, found a lower form, by over 0.02 J/m², in 0 of 40 bare films that keep their phase. The largest gain was 0.00 J/m², or 0% of their mean surface energy. The records give the forms so found, but a film with no such start may have missed as much."], "members": [{"member": "at -3% biaxial strain", "r²SCAN+rVV10": 2.205, "r²SCAN": 1.921, "PBEsol": 1.827, "LDA": 2.115, "one-shot HSE06": 1.775}, {"member": "at -1.5% biaxial strain", "r²SCAN+rVV10": 2.175, "r²SCAN": 1.904, "PBEsol": 1.788, "LDA": 2.052, "one-shot HSE06": 1.759}, {"member": "at its crystal's own lattice", "note": "A film that we count as having left this phase is 0.06 J/m² lower in r²SCAN+rVV10.", "r²SCAN+rVV10": 2.09, "r²SCAN": 1.826, "PBEsol": 1.698, "LDA": 1.932, "one-shot HSE06": 1.659}, {"member": "at +1.5% biaxial strain", "note": "A film that we count as having left this phase is 0.15 J/m² lower in r²SCAN+rVV10. Any faces with which it leaves its phase are passed over, so its faces needn't be those that it has at other thicknesses.", "r²SCAN+rVV10": 1.937, "r²SCAN": 1.678, "PBEsol": 1.547, "LDA": 1.768, "one-shot HSE06": 1.502}, {"member": "at +3% biaxial strain", "note": "A film that we count as having left this phase is 0.19 J/m² lower in r²SCAN+rVV10. Any faces with which it leaves its phase are passed over, so its faces needn't be those that it has at other thicknesses.", "r²SCAN+rVV10": 1.758, "r²SCAN": 1.481, "PBEsol": 1.353, "LDA": 1.59, "one-shot HSE06": 1.265}, {"member": "with its lattice free", "note": "It isn't the lowest form, as even at the crystal's own lattice a film that we count as having left this phase lies 0.04 J/m² lower in r²SCAN+rVV10.", "r²SCAN+rVV10": 2.073, "r²SCAN": 1.797, "PBEsol": 1.684, "LDA": 1.947, "one-shot HSE06": 1.638, "PBEsol in Quantum ESPRESSO": 1.673}], "agreement": {"margin": 0.02, "all methods": {"on_each_member's_sign": {"agree": 6, "disagree": 0}, "on_each_pair's_order": {"agree": 13, "disagree": 0, "too_close_to_tell": 2}}, "r²SCAN against r²SCAN+rVV10": {"on_each_member's_sign": {"agree": 6, "disagree": 0}, "on_each_pair's_order": {"agree": 13, "disagree": 0, "too_close_to_tell": 2}, "mean_difference": -0.272, "mean_absolute_difference_as_percent_of_the_mean_size": 13.3, "mean_absolute_difference_in_changes_between_members_as_percent_of_their_mean_size": 5.7}, "PBEsol against r²SCAN+rVV10": {"on_each_member's_sign": {"agree": 6, "disagree": 0}, "on_each_pair's_order": {"agree": 14, "disagree": 0, "too_close_to_tell": 1}, "mean_difference": -0.39, "mean_absolute_difference_as_percent_of_the_mean_size": 19.1, "mean_absolute_difference_in_changes_between_members_as_percent_of_their_mean_size": 5.1}, "LDA against r²SCAN+rVV10": {"on_each_member's_sign": {"agree": 6, "disagree": 0}, "on_each_pair's_order": {"agree": 14, "disagree": 0, "too_close_to_tell": 1}, "mean_difference": -0.139, "mean_absolute_difference_as_percent_of_the_mean_size": 6.8, "mean_absolute_difference_in_changes_between_members_as_percent_of_their_mean_size": 18.9}, "one-shot HSE06 against r²SCAN+rVV10": {"on_each_member's_sign": {"agree": 6, "disagree": 0}, "on_each_pair's_order": {"agree": 13, "disagree": 0, "too_close_to_tell": 2}, "mean_difference": -0.44, "mean_absolute_difference_as_percent_of_the_mean_size": 21.6, "mean_absolute_difference_in_changes_between_members_as_percent_of_their_mean_size": 13.6}}}, {"quantity": "the film's energy over the compound's usual crystal, in meV per cation", "methods_and_checks": ["Single points, in VASP unless another code is named, on r²SCAN+rVV10 structures that the learned potential PET-MAD searched, at 0 K with static nuclei. One-shot HSE06 is HSE06's energy and levels on r²SCAN+rVV10's orbitals, without self-consistency. r²SCAN+rVV10's bare surface energies, as means over Wulff shapes, against 17 measured on oxides, nearly all by calorimetry on powders: 28% off on average (our mark is 25%), and 7 are too large in size; the changes between them are 79% off (mark 50%), and 37 of 49 go the right way. This missed our marks. The measurements disagree too: monoclinic ZrO2 has 3.45 J/m² by its heat of solution (Radha et al., 2009), and 1.93 by that of adsorbing water (Drazin and Castro, 2015). r²SCAN+rVV10's shifts of the outer atoms, against 18 from diffraction on TiO2, Al2O3, MgO and ZnO: 64% off on average (our mark is 40%), and 12 are too large in size; 16 of 18 have the right sign. This missed our marks. A search with twice the effort, from another seed, found a lower form, by over 0.02 J/m², in 0 of 40 bare films that keep their phase. The largest gain was 0.00 J/m², or 0% of their mean surface energy. The records give the forms so found, but a film with no such start may have missed as much."], "members": [{"member": "at -3% biaxial strain", "r²SCAN+rVV10": 644.2, "r²SCAN": 607.2, "PBEsol": 560.7, "LDA": 583.2, "one-shot HSE06": 578.1}, {"member": "at -1.5% biaxial strain", "r²SCAN+rVV10": 597.9, "r²SCAN": 554.7, "PBEsol": 514.3, "LDA": 549.9, "one-shot HSE06": 527.1}, {"member": "at its crystal's own lattice", "note": "A film that we count as having left this phase is 0.06 J/m² lower in r²SCAN+rVV10.", "r²SCAN+rVV10": 573.3, "r²SCAN": 522.8, "PBEsol": 489.0, "LDA": 536.7, "one-shot HSE06": 492.8}, {"member": "at +1.5% biaxial strain", "note": "A film that we count as having left this phase is 0.15 J/m² lower in r²SCAN+rVV10. Any faces with which it leaves its phase are passed over, so its faces needn't be those that it has at other thicknesses.", "r²SCAN+rVV10": 567.7, "r²SCAN": 510.2, "PBEsol": 482.7, "LDA": 547.6, "one-shot HSE06": 481.7}, {"member": "at +3% biaxial strain", "note": "A film that we count as having left this phase is 0.19 J/m² lower in r²SCAN+rVV10. Any faces with which it leaves its phase are passed over, so its faces needn't be those that it has at other thicknesses.", "r²SCAN+rVV10": 591.7, "r²SCAN": 520.7, "PBEsol": 499.0, "LDA": 590.6, "one-shot HSE06": 486.5}, {"member": "with its lattice free", "note": "It isn't the lowest form, as even at the crystal's own lattice a film that we count as having left this phase lies 0.04 J/m² lower in r²SCAN+rVV10.", "r²SCAN+rVV10": 568.7, "r²SCAN": 515.3, "PBEsol": 485.4, "LDA": 540.9, "one-shot HSE06": 487.1}], "agreement": {"margin": 3.0, "all methods": {"on_each_member's_sign": {"agree": 6, "disagree": 0}, "on_each_pair's_order": {"agree": 7, "disagree": 6, "too_close_to_tell": 2}}, "r²SCAN against r²SCAN+rVV10": {"on_each_member's_sign": {"agree": 6, "disagree": 0}, "on_each_pair's_order": {"agree": 13, "disagree": 0, "too_close_to_tell": 2}, "mean_difference": -52.1, "mean_absolute_difference_as_percent_of_the_mean_size": 8.8, "mean_absolute_difference_in_changes_between_members_as_percent_of_their_mean_size": 44.2}, "PBEsol against r²SCAN+rVV10": {"on_each_member's_sign": {"agree": 6, "disagree": 0}, "on_each_pair's_order": {"agree": 14, "disagree": 0, "too_close_to_tell": 1}, "mean_difference": -85.4, "mean_absolute_difference_as_percent_of_the_mean_size": 14.5, "mean_absolute_difference_in_changes_between_members_as_percent_of_their_mean_size": 10.7}, "LDA against r²SCAN+rVV10": {"on_each_member's_sign": {"agree": 6, "disagree": 0}, "on_each_pair's_order": {"agree": 9, "disagree": 4, "too_close_to_tell": 2}, "mean_difference": -32.4, "mean_absolute_difference_as_percent_of_the_mean_size": 5.5, "mean_absolute_difference_in_changes_between_members_as_percent_of_their_mean_size": 80.2}, "one-shot HSE06 against r²SCAN+rVV10": {"on_each_member's_sign": {"agree": 6, "disagree": 0}, "on_each_pair's_order": {"agree": 12, "disagree": 1, "too_close_to_tell": 2}, "mean_difference": -81.7, "mean_absolute_difference_as_percent_of_the_mean_size": 13.8, "mean_absolute_difference_in_changes_between_members_as_percent_of_their_mean_size": 49.6}}}, {"quantity": "the film's gap, in eV", "methods_and_checks": ["Single points, in VASP unless another code is named, on r²SCAN+rVV10 structures that the learned potential PET-MAD searched, at 0 K with static nuclei. One-shot HSE06 is HSE06's energy and levels on r²SCAN+rVV10's orbitals, without self-consistency. The crystals' ionisation energies in HSE06, one-shot or self-consistent, against 9 from photoemission on oxides and GaN: 7% off on average (our mark is 10%), and 3 are too large in size; the changes between them are 71% off (mark 50%), and 24 of 27 go the right way. This missed our marks. A search with twice the effort, from another seed, found a lower form, by over 0.02 J/m², in 0 of 40 bare films that keep their phase. The largest gain was 0.00 J/m², or 0% of their mean surface energy. The records give the forms so found, but a film with no such start may have missed as much. One-shot gaps are wider than self-consistent ones by 10% in TiO2, 32% in CeO2, and within 5% of them in our other compounds that had both."], "members": [{"member": "at -3% biaxial strain", "r²SCAN+rVV10": 3.94, "one-shot HSE06": 5.13}, {"member": "at -1.5% biaxial strain", "r²SCAN+rVV10": 3.57, "one-shot HSE06": 4.76}, {"member": "at its crystal's own lattice", "note": "A film that we count as having left this phase is 0.06 J/m² lower in r²SCAN+rVV10.", "r²SCAN+rVV10": 3.53, "one-shot HSE06": 4.74}, {"member": "at +1.5% biaxial strain", "note": "A film that we count as having left this phase is 0.15 J/m² lower in r²SCAN+rVV10. Any faces with which it leaves its phase are passed over, so its faces needn't be those that it has at other thicknesses.", "r²SCAN+rVV10": 3.6, "one-shot HSE06": 4.84}, {"member": "at +3% biaxial strain", "note": "A film that we count as having left this phase is 0.19 J/m² lower in r²SCAN+rVV10. Any faces with which it leaves its phase are passed over, so its faces needn't be those that it has at other thicknesses.", "r²SCAN+rVV10": 4.15, "one-shot HSE06": 5.38}, {"member": "with its lattice free", "note": "It isn't the lowest form, as even at the crystal's own lattice a film that we count as having left this phase lies 0.04 J/m² lower in r²SCAN+rVV10.", "r²SCAN+rVV10": 3.55, "one-shot HSE06": 4.77}], "agreement": {"margin": 0.05, "one-shot HSE06 against r²SCAN+rVV10": {"on_each_member's_sign": {"agree": 6, "disagree": 0}, "on_each_pair's_order": {"agree": 10, "disagree": 0, "too_close_to_tell": 5}, "mean_difference": 1.21, "mean_absolute_difference_as_percent_of_the_mean_size": 32.6, "mean_absolute_difference_in_changes_between_members_as_percent_of_their_mean_size": 8.8}}}, {"quantity": "the crystal's ionisation energy through the film's faces, as their mean, in eV", "methods_and_checks": ["Single points, in VASP unless another code is named, on r²SCAN+rVV10 structures that the learned potential PET-MAD searched, at 0 K with static nuclei. One-shot HSE06 is HSE06's energy and levels on r²SCAN+rVV10's orbitals, without self-consistency. The crystals' ionisation energies in HSE06, one-shot or self-consistent, against 9 from photoemission on oxides and GaN: 7% off on average (our mark is 10%), and 3 are too large in size; the changes between them are 71% off (mark 50%), and 24 of 27 go the right way. This missed our marks. A search with twice the effort, from another seed, found a lower form, by over 0.02 J/m², in 0 of 40 bare films that keep their phase. The largest gain was 0.00 J/m², or 0% of their mean surface energy. The records give the forms so found, but a film with no such start may have missed as much. One-shot gaps are wider than self-consistent ones by 10% in TiO2, 32% in CeO2, and within 5% of them in our other compounds that had both."], "members": [{"member": "at -3% biaxial strain", "r²SCAN+rVV10": 8.17, "one-shot HSE06": 8.93}, {"member": "at -1.5% biaxial strain", "r²SCAN+rVV10": 8.36, "one-shot HSE06": 9.12}, {"member": "at its crystal's own lattice", "note": "A film that we count as having left this phase is 0.06 J/m² lower in r²SCAN+rVV10.", "r²SCAN+rVV10": 8.66, "one-shot HSE06": 9.41}, {"member": "at +1.5% biaxial strain", "note": "A film that we count as having left this phase is 0.15 J/m² lower in r²SCAN+rVV10. Any faces with which it leaves its phase are passed over, so its faces needn't be those that it has at other thicknesses.", "r²SCAN+rVV10": 8.9, "one-shot HSE06": 9.65}, {"member": "at +3% biaxial strain", "note": "A film that we count as having left this phase is 0.19 J/m² lower in r²SCAN+rVV10. Any faces with which it leaves its phase are passed over, so its faces needn't be those that it has at other thicknesses.", "r²SCAN+rVV10": 8.23, "one-shot HSE06": 8.99}, {"member": "with its lattice free", "note": "It isn't the lowest form, as even at the crystal's own lattice a film that we count as having left this phase lies 0.04 J/m² lower in r²SCAN+rVV10.", "r²SCAN+rVV10": 8.69, "one-shot HSE06": 9.45}], "agreement": {"margin": 0.05, "one-shot HSE06 against r²SCAN+rVV10": {"on_each_member's_sign": {"agree": 6, "disagree": 0}, "on_each_pair's_order": {"agree": 14, "disagree": 0, "too_close_to_tell": 1}, "mean_difference": 0.757, "mean_absolute_difference_as_percent_of_the_mean_size": 8.9, "mean_absolute_difference_in_changes_between_members_as_percent_of_their_mean_size": 1.5}}}, {"quantity": "the mean surface stress, in N/m", "methods_and_checks": ["Single points, in VASP unless another code is named, on r²SCAN+rVV10 structures that the learned potential PET-MAD searched, at 0 K with static nuclei. One-shot HSE06 is HSE06's energy and levels on r²SCAN+rVV10's orbitals, without self-consistency. It hasn't been checked against measurements. A search with twice the effort, from another seed, found a lower form, by over 0.02 J/m², in 0 of 40 bare films that keep their phase. The largest gain was 0.00 J/m², or 0% of their mean surface energy. The records give the forms so found, but a film with no such start may have missed as much."], "members": [{"member": "at -3% biaxial strain", "r²SCAN+rVV10": 1.17}, {"member": "at -1.5% biaxial strain", "r²SCAN+rVV10": 0.44}, {"member": "at its crystal's own lattice", "note": "A film that we count as having left this phase is 0.06 J/m² lower in r²SCAN+rVV10.", "r²SCAN+rVV10": -2.0}, {"member": "at +1.5% biaxial strain", "note": "A film that we count as having left this phase is 0.15 J/m² lower in r²SCAN+rVV10. Any faces with which it leaves its phase are passed over, so its faces needn't be those that it has at other thicknesses.", "r²SCAN+rVV10": -3.05}, {"member": "at +3% biaxial strain", "note": "A film that we count as having left this phase is 0.19 J/m² lower in r²SCAN+rVV10. Any faces with which it leaves its phase are passed over, so its faces needn't be those that it has at other thicknesses.", "r²SCAN+rVV10": -4.81}]}]}